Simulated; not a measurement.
{"formula": "Y2AgS", "space_group": "Cmcm", "property": "relaxed structure and formation energy", "method": {"name": "r²SCAN", "program": "dft", "known_error": "On compounds other than oxides and halides in our tests, it missed measured formation enthalpies by 0.06 eV per atom and volumes by 1.6% on average. Its competing phases and elements may have used one too. Put on one zero, their energies agreed within 0.13 meV per atom in nine of ten, but about one magnetic run in fifty ended in another state."}, "notes": ["A learned potential took the relaxation's first steps, and DFT finished it. No distortion of lower symmetry was looked for, except any that an order of spins or orbitals brings, so the crystal may be unstable against one.", "The hull is built from a list of measured and predicted phases of these elements, in the same method. Most of those were relaxed by a learned potential and then loosely by DFT, which in a few left the potential's cell as it was.", "In our tests the cohesive energies of 22 transition metals missed by 0.4 eV per atom on average, and a compound carries its elements' errors in proportion.", "The states at the Fermi level are averaged over about 0.1 eV.", "A label such as Y1 counts that element's sites, in the structure's order.", "The formation energy is relative to hcp Y (ferromagnetic in r²SCAN, unlike the real metal; the moments lower that metal by about 40 meV per Y atom), fcc Ag and orthorhombic S₈.", "Our list of phases has no other structure of this formula, so none was compared."], "structure": {"cell": {"a": 3.964, "b": 23.057, "c": 4.04}, "sites": [["Y", "4c", 0, 0.0751, 0.25], ["Y", "4c", 0, 0.312, 0.25], ["Ag", "4c", 0, 0.4577, 0.25], ["S", "4c", 0, 0.1938, 0.25]], "relaxed_in": "r²SCAN", "before_relaxation": {"source": "a calculated one from the Alexandria database", "space_group": "Cmcm", "cell": {"a": 3.977, "b": 23.074, "c": 4.073}, "sites": [["Y", "4c", 0, 0.0753, 0.25], ["Y", "4c", 0, 0.3117, 0.25], ["Ag", "4c", 0, 0.4573, 0.25], ["S", "4c", 0, 0.1938, 0.25]]}}, "values": {"formation_energy_eV_per_atom": -1.29, "energy_above_hull_meV_per_atom": 4, "cohesive_energy_eV_per_atom": 4.81, "band_gap_eV": 0.0, "states_at_fermi_level_per_eV_per_atom": 0.5, "unenhanced_sommerfeld_coefficient_mJ_per_K2_per_mol_of_atoms": 1.17, "density_g_per_cm3": 5.72, "volume_Å3_per_atom": 23.08, "magnetic_order": "none", "dimensions_of_bonding": 3, "is_polar": false, "nearest_neighbours_Å": {"Y–S": 2.72, "Ag–Ag": 2.81}, "neighbours": {"Y1": "1 S at 2.74 Å and 6 Ag (4 at 2.93 and 2 at 3.35 Å)", "Y2": "5 S (1 at 2.72 and 4 at 2.83 Å) and 1 Ag at 3.36 Å [YS₅ square pyramid]", "Ag": "2 Ag at 2.81 Å and 7 Y (4 at 2.93, 2 at 3.35 and 1 at 3.36 Å)", "S": "6 Y (1 at 2.72, 1 at 2.74 and 4 at 2.83 Å) [SY₆ octahedron]"}, "shortest_distances_of_other_pairs_Å": {"Y–Y": 3.85}, "lowest_mixture_of_other_formulas": [{"formula": "Y6AgS4", "space_group": "Cmcm", "share_of_atoms": 0.688, "formation_energy_eV_per_atom": -1.738, "structure_is_from": "Alexandria"}, {"formula": "YAg2", "space_group": "I4/mmm", "share_of_atoms": 0.188, "formation_energy_eV_per_atom": -0.315, "structure_is_from": "the Materials Project"}, {"formula": "YAg", "space_group": "Pm-3m", "share_of_atoms": 0.125, "formation_energy_eV_per_atom": -0.323, "structure_is_from": "the Materials Project"}], "energy_above_that_mixture_meV_per_atom": 4}, "notes_on_the_results": {"notes": ["Through its 1 S, Y1 shares corners with 5 Y (Y–S–Y 87 to 180°). Through its 5 S, Y2 shares edges with 8 Y, and corners with 9 Y (Y–S–Y 87 to 180°). That count leaves out Ag.", "The relaxed crystal is itself among the listed phases, one from Alexandria.", "No lower state came from starting with parallel or opposed spins."]}, "run_times": {"relaxation_and_ground_state": ["The learned potential PET-MAD, first guess at the structure, which DFT may not use (8 atoms): 15 s on 4 vCPUs (Intel Xeon).", "r²SCAN single point, 10 runs (8 atoms): from 5 s (243 k-points, light settings) to 30 s (243 k-points, spin-polarised, light settings) on 4 vCPUs (AMD EPYC), summing to 2.5 min.", "r²SCAN single point, 4 runs (16 atoms, spin-polarised, light settings): from 13 s (100 k-points) to 25 s (120 k-points) on 16 vCPUs (AMD EPYC), summing to 75 s.", "r²SCAN relaxation (8 atoms, 200 k-points, 5 steps): 10 s on 16 vCPUs (AMD EPYC).", "r²SCAN single point with band energies (8 atoms, 240 k-points, bands at 239 k-points): 14 s on 16 vCPUs (AMD EPYC).", "Together these used 37 vCPU-minutes."]}}